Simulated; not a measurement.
{"series": "Loss of NMe2 from Al(NMe2)ₙ(OiPr)₃₋ₙ as a radical, in the gas", "what_changes": "the number of NMe2 ligands, n", "about": "These values are gathered from the members' own records, and the series may have further members that aren't given here. A pair of members is compared in the methods that have both. The methods disagree on it if two put it in opposite orders, each by more than any stated margin, and it's otherwise too close to tell if one is within that margin. Signs are counted likewise. A percentage is null where the mean size is within the margin. Agreement between methods doesn't show that they're right.", "quantities": [{"quantity": "the reaction's enthalpy at 298 K, in kJ/mol", "methods_and_checks": ["Single points, in Gaussian bases, on PBE0-D3(BJ) structures, with shared vibrational and spin–orbit terms. CCSD(T) is in a triple-zeta basis, with MP2's correction to quadruple zeta. A member may never have been made. The check that follows covers only the members that are marked as within it. On 36 measured main-group bond enthalpies (nearly all to H, halogens or alkyls, and none of them to Ga or In), ωB97M-V is off by a mean of 10 kJ/mol (3.1%), and passes the marks that were set beforehand."], "members": [{"member": "Al(NMe2)(OiPr)2", "ωB97M-V": 396.7, "PBE0-D3(BJ)": 365.6, "r²SCAN-D4": 356.1, "ωB97M(2)": 388.8, "CCSD(T)": 391.9}, {"member": "Al(NMe2)2(OiPr)", "ωB97M-V": 390.7, "PBE0-D3(BJ)": 358.9, "r²SCAN-D4": 348.0, "ωB97M(2)": 383.0, "CCSD(T)": 384.5}, {"member": "Al(NMe2)3", "ωB97M-V": 397.7, "PBE0-D3(BJ)": 364.9, "r²SCAN-D4": 353.9, "ωB97M(2)": 390.4, "CCSD(T)": 390.0}], "agreement": {"margin": 4.0, "all methods": {"on_each_member's_sign": {"agree": 3, "disagree": 0}, "on_each_pair's_order": {"agree": 2, "disagree": 0, "too_close_to_tell": 1}}, "PBE0-D3(BJ) against ωB97M-V": {"on_each_member's_sign": {"agree": 3, "disagree": 0}, "on_each_pair's_order": {"agree": 2, "disagree": 0, "too_close_to_tell": 1}, "mean_difference": -31.9, "mean_absolute_difference_as_percent_of_the_mean_size": 8.1, "mean_absolute_difference_in_changes_between_members_as_percent_of_their_mean_size": 24.3}, "r²SCAN-D4 against ωB97M-V": {"on_each_member's_sign": {"agree": 3, "disagree": 0}, "on_each_pair's_order": {"agree": 2, "disagree": 0, "too_close_to_tell": 1}, "mean_difference": -42.4, "mean_absolute_difference_as_percent_of_the_mean_size": 10.7, "mean_absolute_difference_in_changes_between_members_as_percent_of_their_mean_size": 45.7}, "ωB97M(2) against ωB97M-V": {"on_each_member's_sign": {"agree": 3, "disagree": 0}, "on_each_pair's_order": {"agree": 2, "disagree": 0, "too_close_to_tell": 1}, "mean_difference": -7.63, "mean_absolute_difference_as_percent_of_the_mean_size": 1.9, "mean_absolute_difference_in_changes_between_members_as_percent_of_their_mean_size": 8.6}, "CCSD(T) against ωB97M-V": {"on_each_member's_sign": {"agree": 3, "disagree": 0}, "on_each_pair's_order": {"agree": 2, "disagree": 0, "too_close_to_tell": 1}, "mean_difference": -6.23, "mean_absolute_difference_as_percent_of_the_mean_size": 1.6, "mean_absolute_difference_in_changes_between_members_as_percent_of_their_mean_size": 41.4}}}, {"quantity": "the length of the bond that breaks, in Å", "methods_and_checks": ["Relaxed in PBE0-D3(BJ), in the DFT code. On 33 measured gas-phase bond lengths, PBE0-D3(BJ) is off by a mean of 0.009 Å (0.5%), and passes the marks that were set beforehand."], "members": [{"member": "Al(NMe2)(OiPr)2", "PBE0-D3(BJ)": 1.765}, {"member": "Al(NMe2)2(OiPr)", "PBE0-D3(BJ)": 1.775}, {"member": "Al(NMe2)3", "PBE0-D3(BJ)": 1.777}]}]}